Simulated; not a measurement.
{"formula": "Ti2GeC", "space_group": "P6_3/mmc", "property": "a first look at the mean thermal expansion and, from orthorhombic up, each axis's", "method": {"name": "quasi-harmonic phonons in a learned potential, starting from the crystal as relaxed in r²SCAN", "program": "the learned potential PET-MAD", "settings": {"potential": "PET-MAD"}, "run_in": "PET-MAD", "by_quantity": ["bulk modulus: PET-MAD, Reuss's bound at 300 K, on a structure that the potential relaxed and DFT didn't", "Grüneisen parameter: PET-MAD, quasi-harmonic to first order, on a structure that the potential relaxed and DFT didn't, at 300 K", "heat capacity: PET-MAD, quasi-harmonic to first order, at constant pressure, on a structure that the potential relaxed and DFT didn't, at 300 K", "linear thermal expansion: PET-MAD, quasi-harmonic to first order, on a structure that the potential relaxed and DFT didn't, at 300 K; a mean over directions"], "in_general": "The potential, not DFT, relaxes the crystal, whose phonons are calculated with it pulled and pushed. Grüneisen's relation gives the expansion, at the volume of 0 K. A potential's phonons can change erratically with strain. Which axis expands most is often wrong. The potential gives the forces and stresses. Our own scripts relax the crystal and take its compliance and force constants by finite differences, phonopy interpolates those, and the scripts sum over the modes.", "caveats": ["This first-order formula was chosen here over the full quasi-harmonic one because it matched measured expansions better, and this crystal may have been among those compared."]}, "notes": ["Thermal expansion, quasi-harmonic to first order, in the learned potential PET-MAD, which learned r²SCAN. The potential itself relaxed the crystal, to 13.30 Å³ per atom, and every value here is for that structure, which DFT didn't relax. The phonons are on a dense mesh, with the crystal pulled and pushed a little. The axes are those of its cell in P6_3/mmc, with a = 3.08 and c = 12.97 Å. The values along them are very unsure: the length of our pulls alone can part two equivalent directions by 10 × 10⁻⁶/K, as it did when hcp Zr was treated as orthorhombic. It leaves out electrons, spins, defects, melting and other changes of phase, and any anharmonicity beyond the modes' shift with strain."], "values": {"mean_linear_thermal_expansion_at_300_K_by_a_learned_potential_in_10⁻⁶/K": 8.7, "mean_linear_thermal_expansion_from_300_to_1000_K_by_a_learned_potential_in_10⁻⁶/K": null, "mean_Grüneisen_parameter_at_300_K_by_a_learned_potential": 1.37, "thermal_pressure_coefficient_at_300_K_by_a_learned_potential_in_MPa/K": 3.46, "Reuss_bulk_modulus_at_300_K_by_a_learned_potential_in_GPa": "131.3 (and 136.1 at 0 K without vibrations)", "heat_capacity_at_constant_pressure_at_300_K_by_a_learned_potential_in_J/(K·mol_of_atoms)": 20.5, "thermal_expansion_along_a_at_300_K_by_a_learned_potential_in_10⁻⁶/K": 19.4, "thermal_expansion_along_b_at_300_K_by_a_learned_potential_in_10⁻⁶/K": 19.4, "thermal_expansion_along_c_at_300_K_by_a_learned_potential_in_10⁻⁶/K": -12.8}, "structure": {"cell": {"a": 3.084, "c": 12.912}, "sites": [["Ti", "4f", "1/3", "2/3", 0.5893], ["Ge", "2c", "1/3", "2/3", 0.25], ["C", "2a", 0, 0, 0]], "relaxed_in": "r²SCAN", "starting_structure": "a calculated one from the Materials Project"}, "notes_on_the_results": {"notes": ["At 300 K the mean linear coefficient is 8.7 × 10⁻⁶/K: 19.4 across c and −12.8 along c. The mean coefficient is 4.6 at 100 K, 7.4 at 200 K, 9.3 at 400 K, 9.6 at 500 K and 9.9 at 700 K. By 1000 K its length along an axis has changed by over 1.7%, beyond which this first-order theory isn't trusted. At face value, and if the crystal stays solid, it gives an average of 9.7 from 300 to 1000 K, which isn't counted as a result. The modes and the stiffness are kept as at 0 K, so a real crystal's coefficient usually rises further when hot.", "At 300 K the coefficient is the mean Grüneisen parameter, 1.37, times the heat capacity, 2.52 J/(K cm³), over three times the bulk modulus, 133.2 GPa by Reuss's bound, all at the volume that zero-point motion gives at 0 K. The first two multiply to the thermal pressure coefficient, by which the pressure rises at fixed volume: 3.46 MPa/K.", "The lowest third of the modes, at 137 cm⁻¹ on average and with 67% of their kinetic energy on Ge, have a Grüneisen parameter of 1.71, and add 4.3 × 10⁻⁶/K to the mean coefficient. For the middle third (260 cm⁻¹, 90% on Ti) those are 1.20 and 2.7, and for the highest (524 cm⁻¹, 71% on C) 1.09 and 1.7.", "If the cell were held, the thermal pressure would grow by 4.86 across c and 0.46 along c, in MPa/K. The compliances that turn that into strain, at the volume of 0 K, are S₁₁ + S₁₂ = 4.14, S₁₃ = −1.57 and S₃₃ = 5.53 per TPa.", "Zero-point motion changes the static crystal's volume by +0.59%, and warming to 300 K by a further +0.49%. That takes the bulk modulus from the static crystal's 136.1 GPa to 131.3. The heat capacity at 300 K is 20.3 J/(K·mol of atoms) at constant volume, and 20.5 at constant pressure."], "on_the_method": {"caveats": ["The phonons are on a dense mesh, with the crystal pulled and pushed a little. The axes are those of its cell in P6_3/mmc, with a = 3.08 and c = 12.97 Å. The values along them are very unsure: the length of our pulls alone can part two equivalent directions by 10 × 10⁻⁶/K, as it did when hcp Zr was treated as orthorhombic. It leaves out electrons, spins, defects, melting and other changes of phase, and any anharmonicity beyond the modes' shift with strain."]}}, "run_times": {"this_calculation": ["The learned potential PET-MAD, relaxation (8 atoms): 14 s on 4 vCPUs (AMD EPYC).", "The learned potential PET-MAD, relaxation, and quasi-harmonic phonons in supercells (8-atom unit cell): 1.9 min on 4 vCPUs (AMD EPYC).", "Together these used 8.3 vCPU-minutes."]}}